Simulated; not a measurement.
{"formula": "Sn3O4", "space_group": "P2_1/c", "property": "point defect", "of": {"defect": "interstitial H"}, "method": {"name": "r²SCAN+rVV10 supercell at one k-point, searched from several starting structures in PBEsol, corrected for its size, and set against HSE06's band edges, with the energies of the states that are stable or nearly so from a larger supercell of 112 atoms", "program": "VASP 6.6.1, with our DFT code for the band edges and the permittivity, and pydefect 0.10.1 for the correction", "known_error": "Hydrogen's levels were 0.07 eV from measured ones on average in eight semiconductors; formation energies were 0.5 eV off for Schottky and Frenkel pairs, nearly all in halides, and a like calculation of neutral oxygen vacancies was 0.8 eV off; those tests had no larger supercell."}, "notes": ["Charges from +1 to −1 were calculated, in a supercell of 56 atoms whose images lie 9.7 Å apart. There, at one mean-value k-point, away from Γ, VASP relaxed 20 defect structures with PBEsol, and then, with r²SCAN+rVV10, the best at each charge that the defect held. A relaxation stops, often at its first step in the second functional, once it is predicted to gain under 4 meV more in the first or 8 meV in the second, and that gain is counted. One that runs out of steps may have up to 50 meV left. The size correction (after Kumagai and Oba) uses a static permittivity of 10.6 to 11.9 by axis.", "Only its likeliest places were calculated, so a lower one may have been missed. Only the nearest neighbours are listed, so longer bonds may be left out. HSE06 often makes so wide a gap too narrow, by a few tenths of an eV or, in the widest, by over 2 eV, so levels may lie further from one edge or both than is given, and one just inside the true gap may be missed. The edges' error also passes into the formation energies of charged states, and of those with a shallow or localised carrier.", "The remaining notes are on the crystal's structure and ground state.", "The gap in r²SCAN+rVV10 is typically 20 to 30% too narrow, by our tests."], "structure": {"cell": {"a": 8.142, "b": 4.843, "c": 5.751, "beta": 94.85}, "sites": [["Sn", "2a", 0, 0, 0], ["Sn", "4e", 0.3263, 0.0018, 0.7091], ["O", "4e", 0.0965, 0.1975, 0.7245], ["O", "4e", 0.2313, 0.6802, 0.5028]], "relaxed_in": "r²SCAN+rVV10", "starting_structure": "a calculated one from the Materials Cloud three-dimensional crystals database, as copied in the data set Massive Atomic Diversity"}, "values": {"host_band_gap_eV": 2.49, "stable_charges": [1, -1], "transition_levels": [{"charges": "+1/-1", "above_valence_band_eV": 2.01, "below_conduction_band_eV": 0.47}], "formation_energy_with_fermi_level_at_valence_band_top_eV": {"+1": -0.33, "-1": 3.69}, "formation_energy_with_fermi_level_in_mid_gap_eV": 0.91, "growth_for_these_energies": {"favours_the_defect": "most", "chemical_potentials_from_elements_at_0_K_eV": {"H": -0.71}, "in_equilibrium_with": ["H₂ gas at 1000 K and 1 bar"]}}, "ground_state": {"method": "r²SCAN+rVV10", "program": "our DFT code", "energy_above_hull_meV_per_atom": 25, "magnetic_order": "none"}, "notes_on_the_results": {"notes": ["Aligned by the mean electrostatic potential, HSE06's valence-band top lies 0.27 eV below r²SCAN+rVV10's, and its conduction-band bottom 0.15 eV above r²SCAN+rVV10's, whose gap is 2.07 eV with the supercell's settings. These values leave out spin–orbit coupling, which hardly changes the ground state's gap. Unless it is said below, a deep level stays put while those edges move, so its depth changes by that edge's shift.", "With r²SCAN+rVV10, VASP also relaxed the states that are stable or nearly so in a larger supercell, of 112 atoms whose images lie 12.7 Å apart, and corrected them likewise. That changed their energies by −0.01 eV at +1, +0.01 eV at 0 and +0.03 eV at −1. The results include those changes, while the structures and any other state's energy are the first cell's. Counting from the valence-band top, the first cell alone gave (+1/−1) at 1.99 eV.", "The level (+1/−1) takes more than one electron at once (negative U), and there the charge 0 lies 0.42 eV higher by a hydrogen-like estimate.", "At a charge of +1, it has 1 O at 1.02 Å. At a charge of −1, it has 2 Sn at 1.96 to 1.99 Å.", "H₂ is taken as no richer than at 1000 K and 1 bar, and all else is at 0 K. Steam and hydrogen's other gaseous compounds are counted only as solids at 0 K, so in a crystal that hydrogen reduces easily the true formation energy is higher. With the Fermi level less than 0.33 eV above the valence-band top its energy is below zero, so it would form until it had pushed the Fermi level back."]}, "run_times": {"this_property": ["Our DFT code, r²SCAN single point, 2 runs (14 atoms): 6 s (48 k-points) and 15 s (160 k-points) on 4 vCPUs.", "Our DFT code, r²SCAN single point with band energies, 4 runs (14 atoms): from 7 s (48 k-points, bands at 24 k-points) to 20 s (48 k-points, bands at 97 k-points) on 4 vCPUs, summing to 46 s.", "Our DFT code, HSE06 single point with band energies (14 atoms, 48 k-points, bands at 7 k-points): 1.8 min on 16 vCPUs (AMD EPYC).", "Our DFT code, r²SCAN DFPT Γ-point phonons, permittivity and Born charges with their ground state (14 atoms, 72 k-points, further k-points of its own for the field's response): 45 s on 16 vCPUs (AMD EPYC).", "pydefect, finite-size charge corrections, 29 runs: 2 to 3 s each on 4 vCPUs (AMD EPYC), summing to 69 s.", "Its runs, timed or not, include those on the perfect crystal, and any on an element, but not those behind its hull of competing phases."]}}